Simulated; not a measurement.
{"formula": "ScMnSi", "space_group": "P-62m", "property": "surface energy and work function", "of": {"face": "(0 0 0 1)", "terminations": ["Mn3Si2, with Sc3Si at 1.97 Å beneath it as cut", "Sc3Si, with Mn3Si2 at 1.97 Å beneath it as cut"]}, "method": {"name": "r²SCAN on a slab", "program": "dft", "known_error": "In our r²SCAN tests on four faces of Fe and Ni, work functions were 0.25 to 1.0 eV too low, and Fe's mean surface energy matched measurement; other magnets' are untested."}, "notes": ["The slab was started in the crystal's magnetic order, and no other was tried at the face.", "The surface stress is rough: in our test on one face of a metal, it went from 0.8 to 1.9 N/m with the mesh and the thickness.", "The moments are sizes, for each element's outermost atoms, however deep those lie. Each is within a sphere whose radius is about 0.4 of its atom's shortest bond, so a change in that bond at the face changes the value by that alone.", "The slab's two sides differ, so its energy and stress are their means, and any pair of numbers is in the order of the terminations.", "The slab is bare and stoichiometric. A learned potential (PET-OMat) chose its cut and starting positions, from which r²SCAN relaxed it, with its middle held. A reconstruction may have been missed, and no other thickness was tried.", "The remaining notes are on the crystal's structure and ground state.", "A real form can lie above another if it is made at high pressure or temperature. DFT can also misrank two forms, as r²SCAN puts rutile above anatase, and hcp Co above bcc.", "r²SCAN can give a metal moments that are too large, or that the real one lacks, and can choose the wrong order.", "r²SCAN's large moments on Mn made several metals' volumes over 5% too large in our tests."], "caution": "The crystal's structure or ground state is in some doubt; see the notes after the results.", "values": {"mean_surface_energy_J_per_m2": 1.86, "work_function_eV": [4.5, 3.71], "mean_tensile_surface_stress_averaged_over_directions_N_per_m": 0.9, "outer_atoms_move_out_from_slab_middle_A": [{"Mn": 0.0, "Si": -0.01}, {"Sc": -0.09, "Si": -0.03}], "moment_within_spheres_of_topmost_atoms_μB": [{"Mn": 3.79}, {"Mn": 3.27}], "their_moment_within_spheres_in_the_crystal_μB": [{"Mn": 3.35}, {"Mn": 3.35}]}, "structure": {"cell": {"a": 6.592, "c": 3.935}, "sites": [["Sc", "3f", 0.4218, 0, 0], ["Mn", "3g", 0.7607, 0, 0.5], ["Si", "1a", 0, 0, 0], ["Si", "2d", "1/3", "2/3", 0.5]], "relaxed_in": "r²SCAN", "starting_structure": "a calculated one from the Materials Project", "slab": {"atoms": 54, "thickness_A": 11.8, "surface_cell": {"a": 6.61, "b": 11.39, "gamma": 89.8}}}, "ground_state": {"method": "r²SCAN", "program": "dft", "energy_above_hull_meV_per_atom": 8, "magnetic_order": "antiferromagnetic"}, "notes_on_the_results": {"notes": ["The cut breaks 23.9 Sc–Mn (2.96 to 3.14 Å), 15.9 Sc–Si (2.77 to 2.79 Å) and 8.0 Mn–Si (2.51 to 2.53 Å) bonds per nm², for the two new faces together.", "The remaining notes are on the crystal's structure and ground state.", "The crystal lies 8 meV per atom above another structure of this formula, one built by analogy with a form of ScFeSi, in space group Pnma.", "A non-collinear magnetic order, of which none was calculated, is likely to be lower.", "In its magnetic order, a distortion strains the crystal by up to 0.3% and shifts atoms by up to 0.02 Å, which is averaged out in the structure that is given."]}, "run_times": {"this_property": ["The learned potential PET-OMat, first guess at the structure, which DFT may not use (18 atoms): 10 s on 4 vCPUs (Intel Xeon).", "The learned potential PET-OMat, screening and relaxations of candidate slabs, 5 runs: from 26 s (at most 96 atoms, 1 face) to 3.8 min (at most 96 atoms, 9 faces) on 16 vCPUs (AMD EPYC), summing to 9.0 min.", "r²SCAN relaxation in a fixed cell, 3 runs (spin-polarised, cell with vacuum): from 82 s (18 atoms, 60 k-points, 5 steps) to 4.4 min (36 atoms, 40 k-points, 6 steps) on 16 vCPUs (AMD EPYC), summing to 9.7 min.", "r²SCAN single point, 6 runs (spin-polarised): from 59 s (18 atoms, 126 k-points, cell with vacuum) to 3.7 min (54 atoms, 45 k-points, cell with vacuum) on 16 vCPUs (AMD EPYC), summing to 12 min.", "Together these used 8.2 vCPU-hours.", "These runs were for 3 cuts of its faces together."]}}